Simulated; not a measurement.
{"formula": "SrYSi4N7", "space_group": "P6_3mc", "property": "dielectric response", "method": {"name": "r²SCAN perturbation theory, at 0 K", "program": "dft", "known_error": "In our tests against measurements, in r²SCAN, electronic permittivities of main-group and closed-shell compounds were typically 4% too high (65 crystals)."}, "notes": ["The indices and the reflectance, at normal incidence, hold well below the gap and above the vibrations, and the polarisability is by Clausius and Mossotti's relation. A single permittivity is a mean over directions, and the single index and the reflectance follow from the mean electronic permittivity. The principal indices are listed lowest first, and the birefringence is their spread.", "Tensors have x along a and y in the plane of a and b, and a Born tensor is that of the atom at its site's listed position, with a row for each direction of the field. An element's sites are numbered in the structure's order.", "The listed frequencies are harmonic, at Γ and transverse, with each degenerate set given once, and a negative one is imaginary. Stability away from Γ wasn't calculated.", "The remaining notes are on the crystal's structure and ground state.", "The gap in r²SCAN is typically 20 to 30% too narrow, by our tests."], "values": {"static_permittivity": null, "electronic_permittivity": 4.71, "ionic_permittivity": null, "refractive_index": 2.17, "principal_refractive_indices": [2.17, 2.17, 2.172], "birefringence": 0.002, "reflectance_below_the_gap": 0.136, "electronic_polarisability_Å3_per_formula_unit": 20.3, "static_permittivity_tensor": null, "electronic_permittivity_tensor": [[4.71, 0, 0], [0, 4.71, 0], [0, 0, 4.72]], "born_charges_e": [{"site": "Sr", "mean": 2.55, "tensor": [[2.57, 0, 0], [0, 2.57, 0], [0, 0, 2.53]]}, {"site": "Y", "mean": 3.97, "tensor": [[3.89, 0, 0], [0, 3.89, 0], [0, 0, 4.13]]}, {"site": "Si1", "mean": 3.26, "tensor": [[3.16, 0, 0], [0, 3.16, 0], [0, 0, 3.47]]}, {"site": "Si2", "mean": 3.17, "tensor": [[3.31, -0.11, 0.21], [-0.11, 3.18, -0.12], [0.27, -0.15, 3.0]]}, {"site": "N1", "mean": -2.62, "tensor": [[-2.5, 0, 0], [0, -2.5, 0], [0, 0, -2.88]]}, {"site": "N2", "mean": -2.79, "tensor": [[-2.9, 0.49, -0.16], [0.49, -2.34, 0.09], [-0.03, 0.02, -3.14]]}, {"site": "N3", "mean": -2.76, "tensor": [[-2.9, -0.17, -0.41], [-0.17, -3.1, 0.24], [-0.38, 0.22, -2.28]]}], "infrared_active_frequencies_cm-1": [105, 117, 191, 225, 241, 333, 401, 439, 445, 505, 572, 577, 600, 679, 752, 797, 805, 815, 918, 968, 999], "permittivity_that_each_adds": null, "other_optical_frequencies_cm-1": [-56, 80, 88, 113, 136, 178, 215, 256, 291, 293, 342, 343, 390, 426, 449, 520, 529, 543, 636, 710, 763, 811, 815, 871, 872, 891, 905, 966, 1064], "highest_polar_longitudinal_frequency_cm-1": 1074}, "structure": {"cell": {"a": 6.017, "c": 9.812}, "sites": [["Sr", "2b", "1/3", "2/3", 0], ["Y", "2b", "1/3", "2/3", 0.3696], ["Si", "2a", 0, 0, 0.4463], ["Si", "6c", 0.1738, 0.8262, 0.6791], ["N", "2a", 0, 0, 0.2556], ["N", "6c", 0.1527, 0.8473, 0.5065], ["N", "6c", 0.4882, 0.5118, 0.7309]], "relaxed_in": "r²SCAN", "starting_structure": "a calculated one from the Materials Project"}, "ground_state": {"method": "r²SCAN", "program": "dft", "energy_above_hull_meV_per_atom": 0, "magnetic_order": "none"}, "notes_on_the_results": {"notes": ["The static permittivity is too unsure to count as a result. A vibration at Γ is imaginary, at 56i cm⁻¹, so in r²SCAN the crystal would distort, unless zero-point motion or heat holds it. The ions' response holds only at a minimum. Moving the atoms along the vibration at 56i cm⁻¹ would lower the space group to P31c. As calculated, the static permittivity would be 15.5 in the plane of a and b and 13.7 along c, with a mean of 14.9.", "The lowest optical vibration's kinetic energy is 85% N and 15% Si, and the highest one's 76% N and 24% Si.", "By site, the lowest vibration's kinetic energy is 77% N2 and 15% Si2."]}, "run_times": {"this_property": ["r²SCAN DFPT Γ-point phonons, permittivity and Born charges with their ground state (26 atoms, 48 k-points, 48-point k-mesh for the density and further k-points of its own for the field's response): 66 s on 16 vCPUs (AMD EPYC)."]}}